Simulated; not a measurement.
{"title": "First ligand exchange, on TiN(111), with a full layer of NH in the places of the next N: SiH₂(NEt₂)₂ binds at N–H and loses NEt₂ as HNEt₂", "sort": "first ligand exchange", "process": "Steps of this sort occur in a precursor's half-cycle of atomic layer deposition. These molecules and this surface are one of many combinations that were calculated for comparison, and need not be a working process.", "equation": "N–H* + SiH₂(NEt₂)₂ → N–SiH₂(NEt₂)* + HNEt₂", "notation": "A star marks what is bound to the surface. NEt₂ is diethylamido.", "surface": "TiN(111), with a full layer of NH in the places of the next N", "molecules": ["SiH₂(NEt₂)₂, bis(diethylamino)silane (BDEAS)", "HNEt₂, diethylamine"], "series": [{"series": "on several surfaces: SiH₂(NEt₂)₂ binds at X–H and loses NEt₂ as HNEt₂", "what_changes": "the surface", "here": "TiN(111), with a full layer of NH in the places of the next N"}, {"series": "on TiN(111), with a full layer of NH in the places of the next N: SiH₂L₂ binds at N–H and loses L as HL", "what_changes": "the ligand L", "here": "NEt₂"}], "method": {"slab": "The slab was cut from the bulk crystal, with 7 atomic layers, of which 4 are Ti. The lowest 3 are held at the bulk's places. A held layer of O covers its back. The cell has r²SCAN+rVV10's own lattice constants. The full, ordered layer is an idealised ending. For this record DFT relaxed all but the 48 held atoms of the slab's 120 (Ti₄₈N₄₈H₁₂O₁₂), in a periodic cell of 10.35 by 10.35 Å at 120° (0.93 nm²) that is 30 Å high.", "dft": "Plane-wave PAW DFT in our DFT code, with a cutoff of 540 eV (around which the plane waves fade out), a 3×3 mesh of k-points shifted from Γ by 0.5 and 0.5 of a step, Gaussian smearing of 0.2 eV and a dipole correction. Each gas is one molecule in a box, at the same cutoff. Structures were converged on r²SCAN+rVV10's own forces, to 0.03 eV/Å unless a doubt says otherwise, by our optimiser, in which a learned potential only chooses the next point. Each energy is then a single point with a search for lower electronic states, magnetic ones included. The values in rev-vdW-DF2 and RPBE are such single points on r²SCAN+rVV10's structures, and not those methods' own minima or saddles. RPBE has no dispersion term, so can put a state that dispersion binds, as it does a large adsorbed molecule, far too high.", "search": "Paths were searched with the potential PET-MAD (PET-MAD-S 1.6, learned from r²SCAN without spin), with D3(BJ) added. From 6 choices of reacting atoms it relaxed 224 poses with the bonds half made, tried to climb from 44 of them to saddles, and drove the bonds from 20 other starts, and found 39 paths, repeats included. The choices were of these sorts: at an NH bonded to three Ti, with that group's own hydrogen; at an NH bonded to three Ti, with the proton of a neighbour, an NH bonded to three Ti. A second learned potential made 192 further searches for saddles and relaxed 200 poses of the adsorbed gas. 8 of the lowest paths were then tried in DFT. The record gives one that runs downhill from the gas if there is one, and otherwise the lowest, preferring those without side reactions. Each saddle has a negative curvature in DFT, and was followed down on both sides. A lower path, or another reaction altogether, may exist. Any barrier between the gas and the path's start wasn't searched for in DFT.", "zero_point_terms": "They are harmonic, from the vibrations of 20 atoms at and around the reacting bonds, with all the others held. Each is for r²SCAN+rVV10's own states, and needn't suit a method whose value is between others. None is given for a value whose free molecule isn't wholly among those atoms.", "warnings": "The optimiser's points go through the program's interface for dynamics, which can warn of a trajectory's energy whenever the search jumps to an unrelated structure. A real change of electronic state at a given structure shows against its single point, and is then listed as a doubt."}, "known_errors": ["This sort of step missed our check against measurements. Against 4 measured apparent activation energies, of silanes with silica's OH and of water with Al–CH₃, with zero-point terms added, r²SCAN+rVV10 was off by 0.27 eV on average (31% of their mean size), and too low in 2. On the same structures the error was 0.26 eV (30%) in HSE06-D3(BJ), 0.28 eV (33%) in rev-vdW-DF2, 0.48 eV (56%) in RPBE. Of 5 differences over 0.3 eV between those cases, r²SCAN+rVV10 had the right sign in 3, and was off by 0.45 eV (55%) on average. One reference was measured in supercritical CO₂, and one is our slope through two measured rates. No barrier of a metal precursor, or on a nitride, was checked. As a rough test of energies, one molecule's ligand exchanges in r²SCAN+rVV10 released this share of a whole cycle's measured heat, which includes the film's condensation: 72% for Al₂O₃.", "In 97 random steps of this kind, searched with one potential, a second search with twice the tries found a path more than 0.1 eV lower, or one with no barrier, in 16, where barriers averaged 0.9 eV. Three slower ones hadn't ended, and neither search can find a mechanism that wasn't among its routes.", "On our structures, mostly of non-metals, VASP's single points repeated 133 of r²SCAN+rVV10's barriers to 0.008 eV on average (1% of their mean size), and 159 reaction energies to 0.012 eV (1%). A finer k-mesh moved such values by under 0.01 eV on average (under 1%), and by 0.17 eV at most.", "Energies are electronic ones, extrapolated to no smearing, with no zero-point, thermal or entropy terms and no spin–orbit coupling. They hold for this slab and coverage, and the slab's size wasn't varied for this case."], "doubts": ["Some of these results are doubtful; see the notes after them."], "reacting_bonds": {"site_and_mechanism": "at an NH bonded to three Ti, with the proton of a neighbour, an NH bonded to three Ti", "bonds_to_form": ["H96–N126", "Si121–N97"], "bonds_to_break": ["N95–H96"], "bonds_free_to_break_or_stay": ["Si121–N126"]}, "outcome": "One saddle was found on the path. The path's largest rise is from the adsorbed complex to the products apart.", "values": [{"quantity": "barrier", "definition": "The energy of the saddle less that of the adsorbed complex. The path itself starts 0.77 eV above the latter, and no barrier between those two was calculated.", "eV": {"r²SCAN+rVV10": 0.96, "rev-vdW-DF2": 0.97, "RPBE": 1.65}, "agreement": "The slab's 2 methods with dispersion span 0.01 eV, or 1% of r²SCAN+rVV10's value.", "zero_point_term_to_add_eV": {"r²SCAN+rVV10": -0.05}}, {"quantity": "saddle's energy from the gas", "definition": "The energy of the saddle less that of the reactants apart. It's negative where the saddle lies below the gas's level.", "eV": {"r²SCAN+rVV10": 0.12, "rev-vdW-DF2": 0.23, "RPBE": 2.2}, "agreement": "The slab's 2 methods with dispersion agree on the sign, and span 0.11 eV, or 92% of r²SCAN+rVV10's value. RPBE, without dispersion, has the same sign as r²SCAN+rVV10."}, {"quantity": "reverse barrier", "definition": "The energy of the saddle less that of the path's end.", "eV": {"r²SCAN+rVV10": 0.14, "rev-vdW-DF2": 0.14, "RPBE": 0.23}, "agreement": "The slab's 2 methods with dispersion span 0.00 eV, or 0% of r²SCAN+rVV10's value.", "zero_point_term_to_add_eV": {"r²SCAN+rVV10": -0.16}}, {"quantity": "largest rise", "definition": "Each method's own largest rise from one state to a later one, between the reactants and the products, among the states that it calculated. In r²SCAN+rVV10 it's from the adsorbed complex to the products apart.", "eV": {"r²SCAN+rVV10": 1.25, "rev-vdW-DF2": 1.19, "RPBE": 2.2}, "agreement": "The slab's 2 methods with dispersion span 0.06 eV, or 5% of r²SCAN+rVV10's value."}, {"quantity": "adsorption energy", "definition": "The energy of the adsorbed complex less that of the reactants apart. It's negative where the gas binds, before it reacts. Only places near the reacting sites were searched.", "eV": {"r²SCAN+rVV10": -0.84, "rev-vdW-DF2": -0.74, "RPBE": 0.55}, "agreement": "The slab's 2 methods with dispersion agree on the sign, and span 0.10 eV, or 12% of r²SCAN+rVV10's value. RPBE, without dispersion, has the opposite sign to r²SCAN+rVV10."}, {"quantity": "reaction energy", "definition": "The energy of the products apart less that of the reactants apart. It's negative where the step releases energy. The surface after was relaxed from this path's end, and may not be in its lowest form.", "eV": {"r²SCAN+rVV10": 0.41, "rev-vdW-DF2": 0.45, "RPBE": 1.01}, "agreement": "The slab's 2 methods with dispersion agree on the sign, and span 0.04 eV, or 10% of r²SCAN+rVV10's value. RPBE, without dispersion, has the same sign as r²SCAN+rVV10."}, {"quantity": "reaction energy to the lowest product found", "definition": "The same equation's energy, to the lowest product of a separate search over sites and conformers, which a learned potential proposed and DFT relaxed. No path to that product was calculated. This case's series take this value. Its route or site, before it relaxed: at an NH bonded to three Ti, with that group's own hydrogen. In it N97 is bonded to Si121, Ti83, Ti79 and Ti82; Si121 is bonded to H122, H123, N97 and N141.", "eV": {"r²SCAN+rVV10": -0.82, "rev-vdW-DF2": -0.71, "RPBE": -0.03}, "agreement": "The slab's 2 methods with dispersion agree on the sign, and span 0.11 eV, or 13% of r²SCAN+rVV10's value."}, {"quantity": "reaction energy before anything leaves", "definition": "The energy of the path's end less that of the reactants apart.", "eV": {"r²SCAN+rVV10": -0.02, "rev-vdW-DF2": 0.09, "RPBE": 1.97}, "agreement": "The slab's 2 methods with dispersion lie on both sides of zero, and span 0.11 eV."}, {"quantity": "desorption energy of what leaves", "definition": "The energy of the products apart less that of the path's end. It includes the surface's relaxation afterwards, and no barrier to it was searched for.", "eV": {"r²SCAN+rVV10": 0.43, "rev-vdW-DF2": 0.36, "RPBE": -0.96}, "agreement": "The slab's 2 methods with dispersion agree on the sign, and span 0.07 eV, or 16% of r²SCAN+rVV10's value. RPBE, without dispersion, has the opposite sign to r²SCAN+rVV10."}], "rate_constants": {"about": "log₁₀ of rates in s⁻¹ over one saddle at one site, by harmonic transition-state theory. Each takes its method's energies, and r²SCAN+rVV10's quantum vibrations of the atoms that the zero-point terms cover, with those under 50 cm⁻¹ raised to that. The spread is that of the methods with dispersion. It isn't the whole error, since tunnelling, other paths, anharmonic motion and the other atoms' entropy are left out. None is given where a barrier is too low for the theory, or from a molecule that the method binds by under 3kT. They haven't been checked against measurements, and aren't rates of growth or etching.", "tables": [{"of": "From the adsorbed complex over the saddle. The molecule can desorb instead, so this doesn't rank gases by how readily they react. The products lie above this saddle, so the whole step can be far slower.", "rates": [{"celsius": 100, "log10_per_second": {"r²SCAN+rVV10": 0.0, "rev-vdW-DF2": -0.2, "RPBE": null}, "spread_in_decades": 0.2}, {"celsius": 200, "log10_per_second": {"r²SCAN+rVV10": 2.5, "rev-vdW-DF2": 2.4, "RPBE": null}, "spread_in_decades": 0.1}, {"celsius": 300, "log10_per_second": {"r²SCAN+rVV10": 4.1, "rev-vdW-DF2": 4.0, "RPBE": null}, "spread_in_decades": 0.1}, {"celsius": 400, "log10_per_second": {"r²SCAN+rVV10": 5.3, "rev-vdW-DF2": 5.2, "RPBE": null}, "spread_in_decades": 0.1}]}]}, "states": {"about": "All of these are r²SCAN+rVV10's, unless a key names another method. An atom's number is its place in the cell, and a bonded neighbour is any atom within about 1.3 times the sum of the covalent radii, which at a saddle can be a mere contact. Energies count from the surface before the step, with any arriving gas far away. An imaginary wavenumber is from DFT's curvature along a direction that the optimiser's model gave, so its size is a lower limit. Stiff vibrations are the harmonic ones above 1300 cm⁻¹, of the atoms around the reacting bonds alone. Where a molecule has no bound empty level, its LUMO is a state of its box. The dipole is the whole cell's, and is positive where its positive end is on top.", "in_order": [{"state": "the surface before the step", "is": "a minimum", "lengths_Å": {"N95–H96": 1.01}, "stiff_vibrations_per_cm": [3510, 3511], "bonded_neighbours_Å": {"N95": "H96 1.01, Ti78 2.03, Ti81 2.03, Ti82 2.03", "H96": "N95 1.01", "N97": "H98 1.01, Ti82 2.03, Ti79 2.03, Ti83 2.03"}, "bader_charges_e": {"N95": -1.45, "H96": 0.35, "N97": -1.45}, "work_function_eV": 2.49, "dipole_e_Å": 1.76}, {"state": "the arriving gas", "is": "a molecule of SiC₈H₂₂N₂", "lengths_Å": {"Si121–N126": 1.71}, "bonded_neighbours_Å": {"Si121": "H122 1.49, H123 1.49, N126 1.71, N141 1.71", "N126": "C127 1.45, C125 1.46, Si121 1.71"}, "bader_charges_e": {"Si121": 3.02, "N126": -1.55}, "homo_lumo_gap_eV": {"r²SCAN+rVV10": 4.79}}, {"state": "the adsorbed complex", "is": "a minimum off the path, the lowest that was found with the gas whole, which may lie at another site", "energy_eV": -0.84, "lengths_Å": {"Si121–N126": 1.72, "C125–H86": 2.46, "H122–H98": 2.03}, "bonded_neighbours_Å": {"H86": "N85 1.01", "H98": "N97 1.01", "Si121": "H123 1.49, H122 1.50, N141 1.72, N126 1.72", "H122": "Si121 1.50", "C125": "H132 1.09, H133 1.10, N126 1.46, C124 1.52", "N126": "C127 1.46, C125 1.46, Si121 1.72"}, "bader_charges_e": {"H86": 0.36, "H98": 0.36, "Si121": 3.01, "H122": -0.71, "C125": 0.4, "N126": -1.54, "sum over the atoms from the gas": 0.0}, "work_function_eV": 2.51, "dipole_e_Å": 1.75}, {"state": "the path's start", "is": "a minimum", "energy_eV": -0.07, "lengths_Å": {"H96–N126": 2.05, "Si121–N97": 2.02, "N95–H96": 1.03, "Si121–N126": 1.79}, "other_bonds_since_the_reactants": "Ti79–H98 formed"}, {"state": "the saddle", "is": "a saddle", "energy_eV": 0.12, "lengths_Å": {"H96–N126": 1.33, "Si121–N97": 1.87, "N95–H96": 1.26, "Si121–N126": 1.92}, "angles_deg": {"N95–H96–N126": 175, "Si121–N126–H96": 98, "N126–Si121–N97": 112}, "imaginary_wavenumber_per_cm": 900, "bonded_neighbours_Å": {"N95": "H96 1.26, Ti81 1.96, Ti78 1.97, Ti82 1.99", "H96": "N95 1.26, N126 1.33", "N97": "H98 1.04, Si121 1.87, Ti82 2.17, Ti83 2.18, Ti79 2.28", "Si121": "H122 1.52, H123 1.53, N141 1.77, N97 1.87, N126 1.92", "N126": "H96 1.33, C125 1.47, C127 1.48, Si121 1.92"}, "bader_charges_e": {"N95": -1.5, "H96": 0.49, "N97": -1.75, "Si121": 3.03, "N126": -1.33}, "work_function_eV": 3.02, "dipole_e_Å": 1.48, "other_bonds_since_the_reactants": "Ti79–H98 formed"}, {"state": "the path's end", "is": "a minimum", "energy_eV": -0.02, "lengths_Å": {"H96–N126": 1.07, "Si121–N97": 1.83, "N95–H96": 1.67, "Si121–N126": 2.05}, "bonded_neighbours_Å": {"N95": "Ti78 1.92, Ti81 1.93, Ti82 1.95", "H96": "N126 1.07", "N97": "H98 1.04, Si121 1.83, Ti83 2.17, Ti82 2.21, Ti79 2.33", "Si121": "H122 1.51, H123 1.52, N141 1.77, N97 1.83, N126 2.05", "N126": "H96 1.07, C125 1.48, C127 1.48, Si121 2.05"}, "bader_charges_e": {"N95": -1.47, "H96": 0.47, "N97": -1.77, "Si121": 3.01, "N126": -1.26}, "work_function_eV": 2.57, "dipole_e_Å": 1.71, "other_bonds_since_the_reactants": "Ti79–H98 formed"}, {"state": "the surface after the step", "is": "a minimum", "lengths_Å": {"Si121–N97": 1.76}, "stiff_vibrations_per_cm": [2209, 2220, 3137], "bonded_neighbours_Å": {"N95": "Ti78 1.92, Ti82 1.92, Ti81 1.93", "N97": "H98 1.04, Si121 1.76, Ti79 2.18, Ti82 2.22, Ti83 2.36", "Si121": "H123 1.48, H122 1.48, N141 1.73, N97 1.76"}, "bader_charges_e": {"N95": -1.43, "N97": -1.83, "Si121": 3.01}, "work_function_eV": 2.77, "dipole_e_Å": 1.61, "other_bonds_since_the_reactants": "Ti83–H98 formed"}, {"state": "the leaving gas", "is": "a molecule of C₄H₁₁N", "lengths_Å": {"H96–N126": 1.02}, "bonded_neighbours_Å": {"H96": "N126 1.02", "N126": "H96 1.02, C127 1.46, C125 1.46"}, "bader_charges_e": {"H96": 0.33, "N126": -1.04}, "homo_lumo_gap_eV": {"r²SCAN+rVV10": 5.15}}]}, "structures": {"about": "Positions in Å of the reacting groups and the atoms that hold them, with the vacuum along +z. The slab is periodic in its plane, so two bonded atoms may be printed a cell apart. The minima and saddles are r²SCAN+rVV10's.", "the path's start": "Ti78 0.86 4.47 14.31; Ti79 0.83 7.44 14.21; Ti81 3.44 3.00 14.30; Ti82 3.43 6.00 14.30; Ti83 3.49 8.97 14.27; N95 2.58 4.49 15.34; H96 2.66 4.68 16.35; N97 2.62 7.49 15.55; H98 1.91 8.19 15.83; Si121 2.77 7.18 17.54; H122 4.28 7.28 17.41; H123 1.25 7.08 17.51; C124 4.35 4.97 20.17; C125 4.15 4.96 18.66; N126 2.89 5.52 18.21; C127 1.72 4.85 18.78; C128 1.69 3.34 18.57; H129 4.25 5.98 20.56; H130 3.63 4.33 20.69; H131 5.35 4.61 20.42; H132 4.96 5.53 18.20; H133 4.26 3.93 18.29; H134 1.63 5.06 19.85; H135 0.83 5.29 18.31; H136 2.47 2.83 19.14; H137 1.82 3.09 17.52; H138 0.73 2.93 18.91; C139 4.19 9.49 20.31; C140 3.87 9.47 18.82; N141 2.69 8.70 18.45; C142 1.47 9.15 19.11; C143 1.05 10.58 18.78; H144 4.24 8.47 20.70; H145 3.44 10.03 20.88; H146 5.15 9.97 20.49; H147 3.80 10.51 18.45; H148 4.72 9.03 18.30; H149 0.67 8.46 18.82; H150 1.56 9.05 20.20; H151 1.78 11.31 19.10; H152 0.91 10.69 17.70; H153 0.10 10.82 19.27", "the saddle": "Ti78 0.88 4.48 14.35; Ti79 0.82 7.44 14.19; Ti81 3.42 3.03 14.35; Ti82 3.43 5.97 14.30; Ti83 3.50 8.97 14.27; N95 2.58 4.50 15.34; H96 2.64 4.82 16.55; N97 2.61 7.50 15.60; H98 1.88 8.22 15.78; Si121 2.72 7.14 17.44; H122 4.24 7.09 17.46; H123 1.20 7.09 17.54; C124 4.20 5.03 19.81; C125 3.95 4.68 18.36; N126 2.72 5.26 17.81; C127 1.51 4.75 18.48; C128 1.45 3.24 18.59; H129 4.23 6.12 19.94; H130 3.43 4.63 20.47; H131 5.17 4.63 20.14; H132 4.78 5.03 17.75; H133 3.92 3.59 18.22; H134 1.41 5.21 19.47; H135 0.65 5.09 17.90; H136 2.17 2.83 19.31; H137 1.63 2.77 17.62; H138 0.46 2.93 18.94; C139 4.23 9.42 20.37; C140 3.96 9.26 18.87; N141 2.74 8.53 18.54; C142 1.54 9.06 19.18; C143 1.18 10.48 18.77; H144 4.19 8.45 20.87; H145 3.51 10.08 20.85; H146 5.23 9.84 20.52; H147 3.96 10.25 18.41; H148 4.79 8.71 18.43; H149 0.72 8.39 18.92; H150 1.64 9.01 20.27; H151 1.97 11.20 19.01; H152 0.98 10.54 17.70; H153 0.28 10.80 19.30", "the path's end": "Ti78 0.90 4.48 14.37; Ti79 0.81 7.44 14.19; Ti81 3.42 3.03 14.36; Ti82 3.43 5.94 14.32; Ti83 3.50 8.98 14.27; N95 2.58 4.49 15.30; H96 2.77 4.89 16.91; N97 2.63 7.53 15.63; H98 1.81 8.16 15.79; Si121 2.80 7.28 17.44; H122 4.30 7.15 17.48; H123 1.30 7.14 17.64; C124 4.25 5.23 19.94; C125 4.06 4.77 18.51; N126 2.82 5.28 17.90; C127 1.59 4.80 18.58; C128 1.52 3.28 18.72; H129 4.20 6.32 19.99; H130 3.50 4.82 20.61; H131 5.23 4.91 20.30; H132 4.89 5.12 17.89; H133 4.07 3.67 18.44; H134 1.51 5.29 19.55; H135 0.75 5.14 17.97; H136 2.25 2.89 19.42; H137 1.68 2.81 17.74; H138 0.53 3.00 19.07; C139 4.34 9.57 20.33; C140 4.06 9.38 18.84; N141 2.84 8.66 18.53; C142 1.65 9.20 19.18; C143 1.27 10.62 18.76; H144 4.26 8.61 20.86; H145 3.65 10.27 20.80; H146 5.35 9.95 20.48; H147 4.08 10.37 18.35; H148 4.89 8.81 18.41; H149 0.82 8.53 18.95; H150 1.77 9.17 20.27; H151 2.07 11.33 18.96; H152 1.03 10.65 17.69; H153 0.39 10.95 19.32"}, "notes_on_the_results": {"doubts": ["The path's start lies 0.77 eV above the adsorbed complex. No path up to it was converged, so a higher saddle may lie there. Or a much easier way may start from that complex.", "In the saddle the molecule comes within 2.4 Å of its periodic image, so the values are those of a crowded layer.", "At the path's end what is to leave is still bonded to an overfull atom (Si121–N126). No sound way on from there was found, so a higher saddle may follow.", "This path's product lies 1.2 eV above the lowest that was found in r²SCAN+rVV10, so the rise to it is this path's alone, and the step's may be far lower."]}, "run_times": ["search for the step's paths with the learned potential PET-MAD and D3(BJ) (153 atoms): 6,384 s on 16 vCPUs (Intel Xeon).", "first guesses at the step's saddles with the learned potential PET-MAD and D3(BJ) (153 atoms): 892 s on 16 vCPUs (AMD EPYC).", "searches for saddles and their ends with a learned potential, and not DFT, 3 runs (153 atoms): 51 to 192 s each on one shared H100.", "turning groups about their bonds, with no energies: 4 s on 4 vCPUs (AMD EPYC).", "relaxations with a learned potential, and not DFT, 2 runs (137 to 153 atoms): 38 to 45 s each on one shared H100.", "checks of the proposed structures with the learned potential PET-MAD and D3(BJ), 2 runs (153 atoms): 138 to 244 s each on 8 vCPUs (AMD EPYC).", "r²SCAN+rVV10 relaxation in our DFT code, with the learned potential PET-MAD choosing the steps, 10 runs (120 to 153 atoms): 197 to 1,066 s each on 16 vCPUs (AMD EPYC, Intel Xeon).", "r²SCAN+rVV10 single point in our DFT code, with a search for lower electronic states, 13 runs (120 to 153 atoms): 678 to 1,605 s each on 16 vCPUs (AMD EPYC, Intel Xeon).", "r²SCAN+rVV10 relaxation of a molecule in our DFT code, with the learned potential PET-MAD choosing the steps (33 atoms): 34 s on 16 vCPUs (AMD EPYC).", "r²SCAN+rVV10 single point of a molecule in our DFT code, with a search for lower electronic states (33 atoms): 33 s on 16 vCPUs (AMD EPYC).", "r²SCAN+rVV10 search for saddles and their ends in our DFT code, with the learned potential PET-MAD choosing the steps, 3 runs (153 atoms): 2,586 to 6,185 s each on 16 vCPUs (AMD EPYC, Intel Xeon).", "search for the lowest product with the learned potential PET-MAD and D3(BJ) (153 atoms): 832 s on 16 vCPUs (AMD EPYC).", "r²SCAN+rVV10 relaxation of a molecule in our DFT code, with the learned potential PET-MAD choosing the steps, 2 runs (16 atoms): 45 to 84 s each on 8 vCPUs (AMD EPYC, Intel Xeon).", "r²SCAN+rVV10 single point of a molecule in our DFT code, with a search for lower electronic states, 2 runs (16 atoms): 30 to 56 s each on 8 vCPUs (AMD EPYC).", "rev-vdW-DF2 single point in our DFT code, with a search for lower electronic states, 2 runs (120 to 137 atoms): 354 to 381 s each on 16 vCPUs (AMD EPYC).", "RPBE single point in our DFT code, with a search for lower electronic states, 2 runs (120 to 137 atoms): 424 to 455 s each on 16 vCPUs (AMD EPYC).", "rev-vdW-DF2 single point of a molecule in our DFT code, with a search for lower electronic states (33 atoms): 24 s on 16 vCPUs (AMD EPYC).", "RPBE single point of a molecule in our DFT code, with a search for lower electronic states (33 atoms): 16 s on 16 vCPUs (AMD EPYC).", "rev-vdW-DF2 single point of a molecule in our DFT code, with a search for lower electronic states (16 atoms): 65 s on 8 vCPUs (AMD EPYC 9755).", "RPBE single point of a molecule in our DFT code, with a search for lower electronic states (16 atoms): 56 s on 8 vCPUs (Intel Xeon).", "rev-vdW-DF2 single points on 4 structures in our DFT code, with a search for lower electronic states (153 atoms): 1,614 s on 16 vCPUs (AMD EPYC).", "RPBE single points on 4 structures in our DFT code, with a search for lower electronic states (153 atoms): 2,596 s on 16 vCPUs (Intel Xeon).", "r²SCAN+rVV10 force constants by finite differences in our DFT code, 6 runs (33 to 153 atoms): 519 to 10,481 s each on 16 vCPUs (AMD EPYC, Intel Xeon).", "r²SCAN+rVV10 force constants by finite differences in our DFT code (16 atoms): 643 s on 8 vCPUs (Intel Xeon)."]}